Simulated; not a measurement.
{"material": "amorphous SiO₂/largely crystalline HfO₂ with an oxide layer of 75% Nb and 25% Li", "family": "dipole layers between amorphous silica and largely crystalline hafnia", "design": {"dopant": "Li", "codopant": "Nb", "share": 75}, "added_cations_1e14_per_cm2": {"Li": 1.81, "Nb": 5.44}, "method": "Learned potentials made this structure. NEP89 quenched the two films, and PET-MAD relaxed them, and then, with every mass set to 25 u, melted the middle of the stack at 5000 K, held it at 3200 K for 4.5 ps, cooled it to 1400 K in 9 ps and then to 100 K, and relaxed it. r²SCAN at 500 eV (PAW, Γ point, dipole correction) then relaxed it for up to 12 steps, towards 0.12 eV/Å. Atoms tagged 0 stayed where the potentials put them, and those tagged 2 moved as one body. The undoped stacks' and crystalline oxides' values were calculated beforehand in the DFT code, with the same PAW files. A threshold shift is the vacuum step of a blank, which is the same stack with a layer of HfO₂, less this stack's.", "check_against_measurements": "This method missed its check: for six elements, differences between mean shifts were 0.32 V off, where 0.25 was allowed and predicting no change gives 0.44. That supports a large change's direction, and not its size. The other quantities are unchecked. No measured shift was compared for Li. No measured shift was compared for Nb.", "limits": "There is no silicon channel, gate metal or fixed charge, and the layer was put at the interface by hand. The potentials have no explicit long-range electrostatics. PET-MAD's energies favour large dipoles more than r²SCAN's do, so it probably exaggerates differences between layers. The slab's free faces can set its gap. The melt's height is fixed by an assumed volume for each oxide, which the added thickness mostly repeats.", "note": "This is one small glass. Its step scatters from glass to glass by 0.6 to 1.2 V, depending on the layer, so only the mean of many is a prediction. A state's shares are as the DFT code divides it among the atoms, and another division would give other shares.", "zero_of_the_shifts": "The blank only adds HfO₂ to HfO₂, which should shift nothing, yet its vacuum step lies 0.26 ± 0.05 V from that of the stack with no layer, for an unknown cause. So the zero of these shifts is unsure by about that much, and those from the blank were mostly more negative than the measured ones.", "threshold_shift_of_all_cells_V": {"mean": -0.38, "standard_error": 0.066, "cells": 128, "mean_from_the_stack_with_no_layer": -0.116}, "r2SCAN": {"vacuum_step_hafnia_less_silica_eV": -1.406, "slab_gap_eV": 3.377, "highest_filled_state_shares": {"O": 0.94, "Si": 0.03, "Hf": 0.01, "Nb": 0.02, "Li": 0.0}, "lowest_empty_state_shares": {"O": 0.31, "Si": 0.0, "Hf": 0.07, "Nb": 0.62, "Li": 0.0}, "threshold_shift_V": 0.011, "largest_force_left_eV_per_angstrom": 0.207, "dopants": {"Li": {"effective_coordination_number": 3.89, "oxygen_bond_angstrom": 2.023, "share_of_its_oxygens_on_Si": 0.62, "share_of_its_oxygens_on_Hf": 0.38}, "Nb": {"effective_coordination_number": 4.62, "oxygen_bond_angstrom": 1.916, "share_of_its_oxygens_on_Si": 0.35, "share_of_its_oxygens_on_Hf": 0.5}}, "Si_O_Si_bridges": 43, "oxygens_on_one_Si": 11, "O_O_bonds": 0}, "structure_from_the_learned_potentials": {"cell_angstrom": [10.5, 10.5, 29.0], "elements": "O O Si O Si O O O O O Si Si O O O O O O O Si O O Si O O O O O Si O O O O Si O Si O Si O O Si O O O Si O O O Si O Si Si Si Si Si O O O O O O O O O Si Si Si Si O Si O Si O O O Hf O O O O O O O Hf Hf O O O O O Hf Hf O O O O O O Hf Hf O O Hf O Hf O O Hf Hf O Hf Hf O O Hf O Hf O O Hf O O O O O O Hf O Hf O O Hf O O O Hf O Hf Hf O O Hf Hf O O O O O Nb Nb O O O Nb Li O O Nb Nb Nb O O O O Li O O O", "tags": "111011001000011111000100110010101011101010011011010000000011000001111111212212121112222111212211112111111221122112221222212122221122111211222112111111111111111111111111", "positions_angstrom": [[1.891, 3.502, 11.758], [10.255, 4.64, 9.458], [1.298, 0.672, 9.222], [2.556, 7.418, 8.611], [2.188, 1.937, 11.882], [6.135, 1.803, 12.198], [2.048, 0.667, 7.784], [3.734, 3.728, 5.85], [1.301, 9.62, 9.722], [0.396, 8.59, 7.566], [4.088, 7.032, 8.261], [5.14, 9.681, 6.732], [4.251, 5.845, 7.173], [3.472, 1.642, 12.782], [4.341, 8.27, 11.453], [7.527, 4.087, 12.319], [0.153, 7.301, 9.726], [0.838, 5.797, 11.648], [7.866, 5.01, 7.461], [4.957, 4.532, 6.535], [5.914, 10.472, 7.933], [8.178, 10.499, 9.272], [1.022, 4.642, 8.424], [4.654, 8.32, 7.471], [6.791, 0.47, 14.282], [6.449, 8.74, 10.053], [7.579, 8.41, 7.762], [7.849, 2.363, 8.201], [7.6, 2.442, 12.21], [9.134, 9.117, 5.69], [1.75, 2.677, 17.026], [1.551, 3.405, 7.512], [7.051, 4.425, 9.797], [1.189, 8.236, 8.914], [7.709, 1.761, 16.158], [10.205, 5.956, 10.46], [6.35, 6.429, 11.572], [7.139, 3.821, 8.281], [5.984, 3.362, 17.559], [9.204, 5.132, 5.318], [2.195, 4.95, 11.196], [6.347, 9.361, 5.656], [3.873, 10.435, 6.058], [2.235, 4.944, 9.545], [5.567, 7.55, 10.702], [7.524, 7.031, 5.575], [3.468, 5.54, 11.998], [10.326, 1.387, 9.1], [2.306, 0.413, 6.2], [2.19, 1.402, 10.351], [7.704, 5.474, 5.913], [7.001, 9.549, 8.756], [0.225, 5.644, 5.706], [2.143, 3.384, 5.97], [7.676, 8.526, 6.137], [5.615, 3.677, 7.752], [6.231, 4.824, 5.506], [2.024, 1.841, 5.467], [4.938, 6.636, 9.53], [8.45, 2.104, 10.842], [0.423, 7.21, 5.25], [0.58, 5.734, 7.3], [1.295, 9.807, 5.535], [1.266, 4.502, 5.141], [0.193, 8.676, 5.975], [3.504, 5.921, 13.616], [7.369, 5.216, 11.174], [8.712, 1.513, 9.36], [8.759, 6.053, 11.08], [8.286, 0.934, 14.847], [4.678, 9.754, 13.562], [3.668, 8.788, 12.817], [9.182, 6.917, 22.024], [1.901, 0.247, 15.445], [7.432, 9.67, 23.797], [5.685, 8.381, 23.418], [3.904, 0.381, 20.293], [2.186, 4.397, 21.834], [9.458, 7.852, 19.304], [3.936, 1.987, 23.856], [9.455, 6.604, 14.584], [0.496, 6.419, 16.601], [4.885, 5.546, 14.37], [9.188, 3.138, 23.422], [0.434, 0.553, 22.323], [5.69, 4.389, 21.837], [0.438, 1.987, 23.851], [4.383, 1.255, 15.591], [1.994, 5.196, 18.349], [7.461, 5.587, 20.167], [9.183, 8.382, 23.416], [9.077, 9.782, 19.673], [3.929, 9.671, 23.792], [7.433, 7.23, 23.844], [0.436, 2.924, 19.848], [0.188, 9.247, 16.95], [5.675, 0.886, 18.176], [4.3, 8.677, 18.948], [7.434, 5.798, 22.318], [9.237, 4.029, 19.702], [9.123, 0.512, 18.07], [10.494, 4.106, 15.459], [5.655, 10.028, 19.631], [2.395, 0.47, 18.031], [2.364, 9.766, 19.628], [3.931, 7.232, 23.844], [3.934, 4.427, 23.79], [2.119, 3.9, 19.844], [0.599, 0.957, 16.992], [0.429, 9.672, 23.788], [3.932, 5.8, 22.318], [3.734, 6.786, 18.449], [3.889, 3.077, 19.24], [7.438, 1.985, 23.859], [3.934, 0.553, 22.33], [0.436, 4.428, 23.785], [0.427, 6.708, 18.6], [5.688, 9.64, 21.839], [2.184, 6.92, 22.02], [5.688, 3.135, 23.424], [2.187, 1.667, 22.036], [0.472, 10.434, 20.102], [5.684, 6.914, 22.027], [3.28, 6.425, 16.629], [2.181, 9.643, 21.834], [9.186, 4.392, 21.834], [2.187, 3.139, 23.42], [5.687, 1.664, 22.042], [3.874, 1.968, 17.345], [7.482, 0.473, 20.199], [9.184, 1.668, 22.038], [7.435, 0.55, 22.331], [0.354, 5.494, 20.228], [7.127, 8.699, 19.151], [3.949, 5.533, 20.145], [2.183, 8.384, 23.413], [9.094, 3.0, 17.925], [5.657, 4.285, 19.497], [0.433, 5.802, 22.312], [7.438, 4.426, 23.792], [9.178, 9.643, 21.837], [7.589, 6.882, 18.584], [2.005, 4.782, 16.258], [0.434, 7.232, 23.84], [8.342, 7.353, 16.749], [2.277, 9.607, 12.608], [3.846, 3.834, 16.343], [5.833, 3.016, 14.5], [1.113, 10.405, 13.881], [9.283, 5.387, 15.977], [8.454, 9.78, 15.327], [3.231, 7.513, 13.7], [0.841, 1.436, 12.723], [5.643, 4.311, 15.641], [10.289, 2.685, 14.003], [1.968, 7.838, 19.123], [7.474, 4.882, 15.836], [7.587, 1.9, 18.01], [5.128, 1.095, 13.816], [9.579, 8.424, 15.717], [2.196, 5.246, 14.289], [5.72, 6.012, 18.248], [7.334, 3.071, 19.712], [8.538, 1.969, 13.495], [0.643, 6.55, 13.568], [10.045, 1.071, 15.165], [9.177, 5.459, 18.16], [0.116, 8.832, 14.059]]}, "structure_after_r2SCAN": {"cell_angstrom": [10.5, 10.5, 29.0], "elements": "O O Si O Si O O O O O Si Si O O O O O O O Si O O Si O O O O O Si O O O O Si O Si O Si O O Si O O O Si O O O Si O Si Si Si Si Si O O O O O O O O O Si Si Si Si O Si O Si O O O Hf O O O O O O O Hf Hf O O O O O Hf Hf O O O O O O Hf Hf O O Hf O Hf O O Hf Hf O Hf Hf O O Hf O Hf O O Hf O O O O O O Hf O Hf O O Hf O O O Hf O Hf Hf O O Hf Hf O O O O O Nb Nb O O O Nb Li O O Nb Nb Nb O O O O Li O O O", "tags": "111011001000011111000100110010101011101010011011010000000011000001111111212212121112222111212211112111111221122112221222212122221122111211222112111111111111111111111111", "positions_angstrom": [[1.843, 3.442, 11.744], [10.259, 4.625, 9.457], [1.291, 0.661, 9.206], [2.556, 7.418, 8.611], [2.183, 1.878, 11.849], [6.162, 1.728, 12.065], [2.048, 0.667, 7.784], [3.734, 3.728, 5.85], [1.282, 9.617, 9.723], [0.396, 8.59, 7.566], [4.088, 7.032, 8.261], [5.14, 9.681, 6.732], [4.251, 5.845, 7.173], [3.492, 1.571, 12.714], [4.278, 8.159, 11.334], [7.521, 4.044, 12.31], [0.151, 7.29, 9.72], [0.885, 5.779, 11.616], [7.866, 5.01, 7.461], [4.957, 4.532, 6.535], [5.914, 10.472, 7.933], [8.178, 10.497, 9.276], [1.022, 4.642, 8.424], [4.654, 8.32, 7.471], [6.843, 0.295, 14.069], [6.453, 8.733, 10.054], [7.579, 8.41, 7.762], [7.849, 2.363, 8.201], [7.609, 2.405, 12.143], [9.134, 9.117, 5.69], [1.677, 2.457, 16.906], [1.551, 3.405, 7.512], [7.07, 4.418, 9.797], [1.189, 8.236, 8.914], [7.709, 1.599, 15.989], [10.225, 5.94, 10.457], [6.373, 6.414, 11.562], [7.139, 3.821, 8.281], [5.84, 2.96, 17.372], [9.204, 5.132, 5.318], [2.207, 4.878, 11.17], [6.347, 9.361, 5.656], [3.873, 10.435, 6.058], [2.247, 4.913, 9.525], [5.586, 7.508, 10.66], [7.524, 7.031, 5.575], [3.521, 5.416, 11.935], [10.329, 1.374, 9.053], [2.306, 0.413, 6.2], [2.203, 1.39, 10.31], [7.704, 5.474, 5.913], [7.001, 9.549, 8.756], [0.225, 5.644, 5.706], [2.143, 3.384, 5.97], [7.676, 8.526, 6.137], [5.615, 3.677, 7.752], [6.231, 4.824, 5.506], [2.024, 1.841, 5.467], [5.003, 6.594, 9.47], [8.502, 2.123, 10.801], [0.423, 7.21, 5.25], [0.58, 5.734, 7.3], [1.295, 9.807, 5.535], [1.266, 4.502, 5.141], [0.193, 8.676, 5.975], [3.518, 5.786, 13.552], [7.389, 5.194, 11.178], [8.723, 1.506, 9.33], [8.792, 6.012, 11.115], [8.299, 0.769, 14.677], [4.713, 9.621, 13.408], [3.658, 8.66, 12.726], [9.094, 6.412, 21.828], [1.958, 0.174, 15.363], [7.344, 9.164, 23.601], [5.597, 7.876, 23.221], [3.825, -0.085, 20.099], [2.098, 3.892, 21.638], [9.336, 7.329, 19.174], [3.848, 1.482, 23.66], [9.406, 6.437, 14.394], [0.43, 6.136, 16.451], [4.862, 5.344, 14.322], [9.1, 2.633, 23.226], [0.346, 0.048, 22.127], [5.602, 3.884, 21.641], [0.35, 1.482, 23.654], [4.473, 1.006, 15.449], [1.96, 4.858, 18.161], [7.336, 5.096, 19.953], [9.095, 7.876, 23.22], [8.926, 9.254, 19.49], [3.841, 9.166, 23.595], [7.345, 6.724, 23.648], [0.528, 2.446, 19.801], [0.127, 9.12, 16.873], [5.703, 0.413, 17.993], [4.154, 8.311, 18.674], [7.346, 5.293, 22.121], [9.304, 3.448, 19.477], [8.551, -0.213, 17.8], [10.439, 3.873, 15.265], [5.561, 9.535, 19.464], [2.249, 0.245, 17.924], [2.244, 9.394, 19.389], [3.843, 6.726, 23.647], [3.846, 3.921, 23.593], [2.134, 3.508, 19.63], [0.393, 0.851, 17.013], [0.342, 9.167, 23.592], [3.844, 5.295, 22.121], [3.632, 6.408, 18.269], [3.859, 2.622, 19.042], [7.35, 1.48, 23.662], [3.847, 0.048, 22.133], [0.348, 3.923, 23.589], [0.338, 6.254, 18.465], [5.6, 9.134, 21.643], [2.097, 6.414, 21.823], [5.6, 2.63, 23.228], [2.099, 1.162, 21.839], [0.305, 10.004, 19.839], [5.596, 6.408, 21.831], [3.196, 6.16, 16.45], [2.094, 9.138, 21.637], [9.098, 3.887, 21.638], [2.099, 2.634, 23.224], [5.599, 1.159, 21.846], [3.702, 1.678, 17.103], [7.362, -0.038, 20.071], [9.097, 1.162, 21.842], [7.348, 0.045, 22.134], [0.293, 4.987, 20.033], [6.967, 8.107, 19.096], [3.877, 5.066, 19.954], [2.095, 7.878, 23.217], [9.43, 2.104, 17.898], [5.607, 3.866, 19.288], [0.345, 5.297, 22.116], [7.351, 3.92, 23.596], [9.09, 9.137, 21.641], [7.517, 6.373, 18.37], [1.925, 4.528, 16.054], [0.346, 6.727, 23.643], [8.409, 7.07, 16.649], [2.275, 9.483, 12.551], [3.74, 3.553, 16.126], [5.859, 2.832, 14.38], [1.139, 10.27, 13.864], [9.228, 5.188, 15.732], [8.484, 9.573, 15.068], [3.294, 7.384, 13.639], [0.87, 1.312, 12.684], [5.59, 4.067, 15.572], [10.302, 2.519, 13.847], [1.84, 7.447, 18.952], [7.39, 4.732, 15.812], [7.422, 1.346, 17.802], [5.164, 0.95, 13.657], [9.574, 8.253, 15.617], [2.165, 5.119, 14.142], [5.61, 5.571, 18.029], [7.363, 2.613, 19.35], [8.555, 1.887, 13.404], [0.68, 6.57, 13.475], [10.04, 0.888, 15.072], [9.152, 4.897, 17.946], [0.297, 8.577, 14.104]]}, "run_times": ["melt and quench of 2 cells with the learned potential PET-MAD, 64 runs (168 atoms): 2,368 to 6,025 s each on 4 vCPUs (AMD EPYC, Intel Xeon).", "r²SCAN relaxation, 128 runs (168 atoms): 86 to 1,017 s each on 16 vCPUs (AMD EPYC, Intel Xeon).", "HSE06 single point, 4 runs (168 atoms): 381 to 480 s each on 16 vCPUs (AMD EPYC)."]}